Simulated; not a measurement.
{"formula": "Mn(NH2SO3)2·4H2O", "space_group": "P2_1/c", "property": "electric field gradients and quadrupole couplings", "method": {"name": "r²SCAN+U+rVV10 (U = 1.7 eV on Mn)", "program": "dft", "known_error": "In our tests on 74 crystals, none a known magnet or with a U, 83 quadrupole couplings lay typically 10% from the measured ones, but small ones can be far off, and in four salts with nearly degenerate d orbitals Fe's Mössbauer splittings were mostly 1.6 to 3 times too large."}, "notes": ["The gradients are for atoms at rest. Vzz is the tensor's principal value of largest size. A coupling is the size of eQVzz/h, for the isotope's tabulated quadrupole moment Q (Stone, IAEA, INDC(NDS)-0833, 2021). A site's number counts its element's sites in the structure's order.", "The gradients are those of the magnetic state, whose order, uneven filling of the orbitals or slight distortion can give a site a gradient or an asymmetry that the structure's symmetry forbids. Where it makes a site's atoms differ, the largest is given. An NQR line leaves out the hyperfine field of that order, which would split it.", "Our tests had no ²H, and no ¹⁴N in a molecule. Where water or a CH₃, NH₃ or NH₄ group turns, a measured coupling is an average, and can be far smaller.", "The remaining notes are on the crystal's structure and ground state.", "In our tests on oxides of divalent Mn or Ni, the gap in r²SCAN with a U was mostly too narrow, by up to 1.8 eV.", "r²SCAN+U+rVV10 can choose the wrong magnetic order, or give one to a crystal that really has none."], "caution": "Some of these results are doubtful; see the notes after them.", "structure": {"cell": {"a": 6.014, "b": 5.202, "c": 15.25, "beta": 91.97}, "sites": [["N", "4e", 0.2602, 0.0688, 0.3133], ["H", "4e", 0.1068, 0.1277, 0.2898], ["H", "4e", 0.2375, 0.7162, 0.1275], ["H", "4e", 0.2291, 0.5597, 0.0395], ["H", "4e", 0.3091, 0.1933, 0.4236], ["H", "4e", 0.4133, 0.2183, 0.0176], ["H", "4e", 0.3759, 0.1176, 0.2688], ["Mn", "2a", 0, 0, 0], ["S", "4e", 0.254, 0.7507, 0.3245], ["O", "4e", 0.0624, 0.7073, 0.3795], ["O", "4e", 0.2268, 0.7346, 0.0637], ["O", "4e", 0.2186, 0.6315, 0.2379], ["O", "4e", 0.2771, 0.2309, 0.4856], ["O", "4e", 0.4674, 0.6809, 0.3649]], "relaxed_in": "r²SCAN+U+rVV10 (U = 1.7 eV on Mn)", "starting_structure": "a calculated one from the Materials Project"}, "values": {"sites": {"N": {"Vzz_1e21_V_per_m2": -7.95, "asymmetry": 0.46, "isotope": "14N", "quadrupole_coupling_size_MHz": 3.93, "highest_NQR_line_MHz": 3.4}, "H1": {"Vzz_1e21_V_per_m2": 3.15, "asymmetry": 0.12, "isotope": "2H", "quadrupole_coupling_size_MHz": 0.218, "highest_NQR_line_MHz": 0.17}, "H2": {"Vzz_1e21_V_per_m2": 3.54, "asymmetry": 0.11, "isotope": "2H", "quadrupole_coupling_size_MHz": 0.245, "highest_NQR_line_MHz": 0.191}, "H3": {"Vzz_1e21_V_per_m2": 3.31, "asymmetry": 0.13, "isotope": "2H", "quadrupole_coupling_size_MHz": 0.229, "highest_NQR_line_MHz": 0.179}, "H4": {"Vzz_1e21_V_per_m2": 2.99, "asymmetry": 0.09, "isotope": "2H", "quadrupole_coupling_size_MHz": 0.206, "highest_NQR_line_MHz": 0.16}, "H5": {"Vzz_1e21_V_per_m2": 3.75, "asymmetry": 0.07, "isotope": "2H", "quadrupole_coupling_size_MHz": 0.259, "highest_NQR_line_MHz": 0.199}, "H6": {"Vzz_1e21_V_per_m2": 3.38, "asymmetry": 0.13, "isotope": "2H", "quadrupole_coupling_size_MHz": 0.233, "highest_NQR_line_MHz": 0.182}, "Mn": {"Vzz_1e21_V_per_m2": -2.4, "asymmetry": 1.0, "isotope": "55Mn", "quadrupole_coupling_size_MHz": 19.1, "highest_NQR_line_MHz": 5.06}, "S": {"Vzz_1e21_V_per_m2": 2.4, "asymmetry": 0.73, "isotope": "33S", "quadrupole_coupling_size_MHz": 4.03, "highest_NQR_line_MHz": 2.18}, "O1": {"Vzz_1e21_V_per_m2": 13.3, "asymmetry": 0.17, "isotope": "17O", "quadrupole_coupling_size_MHz": 8.25, "highest_NQR_line_MHz": 2.46}, "O2": {"Vzz_1e21_V_per_m2": -13.2, "asymmetry": 0.74, "isotope": "17O", "quadrupole_coupling_size_MHz": 8.14, "highest_NQR_line_MHz": 2.25}, "O3": {"Vzz_1e21_V_per_m2": 12.8, "asymmetry": 0.07, "isotope": "17O", "quadrupole_coupling_size_MHz": 7.92, "highest_NQR_line_MHz": 2.38}, "O4": {"Vzz_1e21_V_per_m2": -11.7, "asymmetry": 0.92, "isotope": "17O", "quadrupole_coupling_size_MHz": 7.27, "highest_NQR_line_MHz": 1.95}, "O5": {"Vzz_1e21_V_per_m2": 12.4, "asymmetry": 0.1, "isotope": "17O", "quadrupole_coupling_size_MHz": 7.66, "highest_NQR_line_MHz": 2.29}}}, "ground_state": {"method": "r²SCAN+U+rVV10", "program": "dft", "energy_above_hull_meV_per_atom": 60, "magnetic_order": "ferromagnetic", "kind_of_order_is_decided_in_this_method": false}, "notes_on_the_results": {"notes": ["By Löwdin's projections, Mn's d orbitals hold 5.19 electrons, and dxy + dx²−y² − (dxz + dyz)/2 − dz² is −0.01, with z along the axis of Vzz. These counts move charge from anions to cations, so they compare only between sites with like neighbours, and to about 0.03 electron. A positive imbalance makes Vzz more positive, but uneven p orbitals, which aren't counted, often outweigh it.", "Where the asymmetry is near 1, Vzz's sign and axis say little.", "The remaining notes are on the crystal's structure and ground state.", "The magnetic order is undecided, since the lowest states are too close to rank with confidence.", "The gap depends on the order: in r²SCAN+U+rVV10 and on the same k-points, another state, with opposed spins and no net moment, has a gap that is 0.19 eV wider."]}, "run_times": {"this_property": ["r²SCAN+U+rVV10 single point with electric field gradients (54 atoms, 96 k-points, spin-polarised): 57 s on 16 vCPUs (AMD EPYC).", "r²SCAN+U+rVV10 single point (54 atoms, 96 k-points, spin-polarised): 97 s on 16 vCPUs (Intel Xeon).", "Together these used 41 vCPU-minutes."]}}